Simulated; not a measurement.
{"formula": "YSnOSe2", "space_group": "P4/nmm", "property": "optical response and colour of a metal", "method": {"name": "r²SCAN+rVV10", "program": "dft", "known_error": "In our tests on 21 metals, its reflectance near 633 nm missed the measured one by 4 percentage points in the median, but by 19 to 28 in copper, TiN and AuAl₂, and in an earlier test by 38 in VN."}, "notes": ["The spectrum is that of independent particles, without local fields or spin–orbit coupling. The free electrons' damping isn't calculated, but taken as 0.1 eV. The transitions between bands are smeared by 0.1 eV, and their lifetimes, which would smooth peaks and dips, are left out.", "A reflectance is a flat surface's at normal incidence, and the colour is that of its mirror reflection in daylight. They and ε are means over polarisations. The film is free-standing and has that mean ε, and the sunlight is AM1.5G. The sphere is far smaller than the wavelength, and a value for a range is a mean over photon energy. The dip is the lowest clear local minimum from 390 to 750 nm, and its place is only rough.", "Local fields would change ε most for light polarised perpendicular to its layers.", "The lowest plasmon is taken as the first energy at which ε₁ rises through zero with an ε₂ under 2, or under 5 if that zero is sharp. The strongest peak of energy loss can lie far higher."], "structure": {"origin_choice": 2, "cell": {"a": 3.862, "c": 14.909}, "sites": [["Y", "2c", 0.25, 0.25, 0.0755], ["Sn", "2c", 0.25, 0.25, 0.6495], ["O", "2a", 0.75, 0.25, 0], ["Se", "2c", 0.25, 0.25, 0.3972], ["Se", "2c", 0.25, 0.25, 0.8196]], "relaxed_in": "r²SCAN+rVV10", "starting_structure": "a calculated one from the Alexandria database"}, "values": {"unscreened_plasma_energy_of_free_electrons_eV": 4.17, "least_unscreened_plasma_energy_over_polarisations_eV": 0.21, "polarisation_of_plasmon_and_onset": "across c", "lowest_plasmon_eV": 1.7, "interband_onset_eV": 1.49, "width_of_clear_window_above_plasmon_eV": 0.0, "reflectance_percent": {"450 nm": 28, "550 nm": 18, "633 nm": 15, "650 nm": 15}, "permittivity_at_633_nm": {"ε1": 4.1, "ε2": 2.0}, "dip_in_reflectance": {"wavelength_nm": 620, "reflectance_percent": 15}, "interband_ε2": {"0.5 eV": 0.0, "0.75 eV": 0.08, "1 eV": 0.17, "1.25 eV": 0.34, "1.5 eV": 1.2, "2 eV": 1.7, "3 eV": 7.1, "5 eV": 8.6}, "colour_CIELAB": {"L*": 50, "a*": 0, "b*": -17, "C*": 17}, "sunlight_absorbed_by_an_opaque_piece_percent": 60, "daylight_through_a_10_nm_film_percent": 77, "width_of_hyperbolic_range_eV": 1.23, "absorption_of_a_small_sphere_in_water_um2_per_um3": {"400 to 700 nm": 8.0, "700 to 1350 nm": 18}, "mean_interband_ε2_from_800_to_2500_nm": 0.33}, "ground_state": {"method": "r²SCAN+rVV10", "program": "dft", "energy_above_hull_meV_per_atom": 34, "magnetic_order": "none"}, "notes_on_the_results": {"notes": ["The free electrons' plasma energy is 4.17 eV (5.1 across c and 0.2 along c). The plasmon is given for light polarised across c, where the crystal conducts best. With the transitions between bands, the lowest plasmon lies at 1.70 eV, where that polarisation's ε₁ rises through zero and ε₂, with the free electrons' part, is 2.0. By axis, the lowest plasmons are: 1.70 eV across c and none under 8 eV along c.", "Up to 8 eV, the mean ε₂ of the transitions between bands has local peaks of 7.8 at 3.1 eV and 10 at 5.6 eV. For light polarised across c, the ε₂ of the transitions between bands first reaches 1 at 1.49 eV. It is over 1 at the plasmon, so no clear window, in which it would stay under 1, opens there.", "At 633 nm, by axis, ε is 2.1 + 2.1i across c and 8.1 + 1.8i along c. Depending on the polarisation, it reflects 11% across c and 24% along c, a contrast of 13 points.", "Between 0.5 and 5 eV, a small sphere of it in water absorbs with its most prominent peak at 1.43 eV, where its cross-section for each volume is 62 μm² per μm³ and ε is −3.6 + 1.7i for the polarisation that absorbs most. The sphere's plasmon needs ε₁ near −3.5 and a small ε₂.", "From 0.3 eV, the lowest energy that is looked at, to 1.53 eV the crystal is hyperbolic: ε₁ is negative for one polarisation and positive for another, and in both larger in size than ε₂. The loss matters least at 0.92 eV, where ε is −22 + 3.5i across c and 8.1 + 0.08i along c. Its upper end is set by the negative ε₁, and just beyond it ε is −1.9 + 1.9i across c."]}, "run_times": {"this_property": ["r²SCAN+rVV10 single point with independent-particle optics (10 atoms, 256 k-points, 128-point k-mesh for the optics, 137 bands, k·p interpolation between the k-points): 72 s on 4 vCPUs (AMD EPYC)."]}}